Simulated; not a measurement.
{"formula": "RbNaUCl6", "space_group": "P-31c", "property": "orbital make-up of the electronic states", "method": {"name": "r²SCAN+U (U = 1 eV on uranium), with Löwdin's projections of the states", "program": "dft", "known_error": "We haven't tested it with a U on an f shell, and without a U another choice of orbitals often changes a share by 10 to 60% of itself, and typically moves a centre by 0.1 eV, or by 0.3 for an early metal's d and 0.7 for a metal's p."}, "notes": ["The DFT code projects the states on free atoms' orbitals, made orthogonal by Löwdin's method, and our own script averages over energy, so counts and shares are approximate.", "A shell's centre is the mean energy of the middle 80% of its filled states, over all its element's atoms, and its marks are the means around their 10% and 90% points. Its count includes its share of the bonds, so a formally empty shell has one too.", "Energies are from the valence-band top, and states are counted down to −12 eV, or −17 for Rb 4p, U 6d and Cl 3p. A shell may have gaps between its marks, so its centre is a mean and needn't be a level. Weight in a distant band can pull a mark far out, and the centre too.", "The U lowers the filled states of the shell that it acts on and raises the empty ones, so these figures depend on its size.", "In reality the 5f states of U are much changed by spin–orbit coupling and by correlation, which are left out, so their figures are only a rough guide.", "The shares of the highest filled and the lowest empty state are means over any states that are degenerate with them. Those within 0.3 eV can differ, since a flatter band nearby can outweigh that state.", "The rest of the states lies in shells that aren't named, such as most elements' outer s, or in no orbital, as between the atoms. Most metals' empty p shells aren't projected on, so their neighbours' counts and shares take in part of that weight.", "The d shell of U is wide enough to take in part of the neighbours' states, so its weight in the filled states can be too high.", "These states are calculated without spin–orbit coupling, which would split Rb 4p.", "The remaining notes are on the crystal's structure and ground state.", "The ground state's moments on uranium are the spins alone, without the orbital moments that spin–orbit coupling brings. The real moments on uranium, and their order, may be quite different, or they may vanish.", "In our tests on UO₂, CeO₂ and CeF₃, the gap in r²SCAN+U was about 1 to 3 eV too narrow (against the measured gaps in Chen and Kaltsoyannis, J. Phys. Chem. C 126, 11426, 2022; Lukens et al., Chemical Science, 2023; and Itoh et al., Journal of Luminescence, 2009).", "With spin–orbit coupling a gap in r²SCAN+U is usually too narrow, so it needn't be nearer the real one than the gap without.", "r²SCAN+U can choose the wrong magnetic order, or give one to a crystal that really has none."], "caution": "The crystal's structure or ground state is in some doubt; see the notes after the results.", "values": {"filled_shells": {"Rb 4p": {"electrons_per_atom": 6.0, "centre_eV": -9.58, "lower_mark_eV": -9.6, "upper_mark_eV": -9.6}, "U 6d": {"electrons_per_atom": 2.1, "centre_eV": null, "lower_mark_eV": null, "upper_mark_eV": -2.6}, "U 5f": {"electrons_per_atom": 2.7, "centre_eV": -0.76, "lower_mark_eV": -2.3, "upper_mark_eV": 0.0}, "Cl 3p": {"electrons_per_atom": 5.4, "centre_eV": -2.33, "lower_mark_eV": -3.3, "upper_mark_eV": -1.6}}, "shares_within_0.3_eV_of_the_valence_band_top_percent": {"U 5f": 85, "Cl 3p": 14, "the rest": 1}, "shares_within_0.3_eV_of_the_conduction_band_bottom_percent": {"U 5f": 86, "Cl 3p": 12, "the rest": 2}, "shares_of_the_highest_filled_state_percent": {"U 5f": 83, "Cl 3p": 16, "the rest": 1}, "shares_of_the_lowest_empty_state_percent": {"U 5f": 88, "Cl 3p": 10, "the rest": 2}, "other_spins_edge_below_the_valence_band_top_eV": 1.57, "other_spins_edge_above_the_conduction_band_bottom_eV": 0.91, "top_and_bottom_have_opposite_spins": false}, "structure": {"cell": {"a": 7.103, "c": 14.207}, "sites": [["Rb", "2b", 0, 0, 0], ["Na", "2c", "1/3", "2/3", 0.25], ["U", "2d", "2/3", "1/3", 0.25], ["Cl", "12i", 0.018, 0.3778, 0.6422]], "relaxed_in": "r²SCAN+U (U = 1 eV on uranium)", "starting_structure": "a calculated one from the Alexandria database"}, "ground_state": {"method": "r²SCAN+U", "program": "dft", "energy_above_hull_meV_per_atom": 0, "magnetic_order": "ferromagnetic", "kind_of_order_is_decided_in_this_method": false}, "notes_on_the_results": {"notes": ["Part of U 6d lies far down, among the s bands, which pull its lower mark down to −14.6 eV, and can pull its centre too, which comes out at −5.15 eV, so neither is given as a value.", "The highest energy at which Rb 4p holds most of the states is −9.56 eV, and the next band begins 6.05 eV above that.", "The remaining notes are on the crystal's structure and ground state.", "The magnetic order is undecided, since the lowest states are too close to rank with confidence. The spins lie 7.1 Å or more apart and hardly couple, so they would be paramagnetic at all but the lowest temperatures.", "The electrons with a U may settle in several states, and this is the lowest that a search found in this cell."]}, "run_times": {"this_property": ["r²SCAN+U single point with density of states (18 atoms, 48 k-points, 324-point k-mesh for the density of states, spin-polarised): 36 s on 16 vCPUs (AMD EPYC)."]}}